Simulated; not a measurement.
{"material": "LaRu4Sb12", "space_group": "Im-3 (204)", "method": "Plane-wave PAW DFT in our DFT code, on a perfect, fully ordered crystal, which may really be disordered, or stable only at another pressure or temperature. The main method, r²SCAN, relaxed it at 0 K within its space group, and searched its primitive cell for a lower electronic or magnetic state. Its Fermi surface is in r²SCAN, PBEsol, LAK (the meta-GGA of Lebeda, Aschebrock and Kümmel), HSE06 and r²SCAN with spin–orbit coupling, all from that structure and any moments, with no further search. Spin–orbit coupling is left out unless it's named. The interpolated bands were cut into sheets at a row of energies, for a thermal mean at 295 K, and Chambers's formula was summed over the electrons' semiclassical orbits on them, without magnetic breakdown. Except in any section on phonons, the scattering isn't calculated. Every state is assumed to have either the same mean free path λ or the same relaxation time, whose size then cancels from the weak-field Hall coefficient.", "definitions": "The Hall tensor R is that of E = (R B) × J, and is negative for electrons. Its mean is a third of its trace. The Hall density is 1/|eR|, from that mean, and counts the carriers only for a single round pocket. ρλ is the resistivity times an equal path, and its mean is that of the mean conductivity. The Hall mobility is the size of the mean R over the mean resistivity, so in an anisotropic metal it mixes directions. It's left out where the anisotropy is extreme, or puts it above the mobility for every choice of axes. The ballistic conductance is per area of the named plane. x lies along a, y in the plane of a and b, and z at right angles to both.", "tests": "Our tests, as shares of a Hall tensor's largest component (or of 0.5e-10 m³/C, if that is more), for assumed scattering: in the main method, finer meshes and sheets moved about 4,000 metals' tensors at 0 K by a median 0.3%, about one in 100 by over 10%, and the worst by 56%. Our own sum over the triangles stands in for the orbits where the usual sheets failed, where ρλ differs over tenfold between directions, or where the tensors at 0 and 295 K lie very far apart. In PBEsol, VASP with BoltzTraP2 repeated 131 cells of up to 8 atoms within a median 2.5% for equal paths and 5% for equal times, though a tenth were over about 20% off, and the worst 73%. The finer settings moved the mean transverse magnetoresistance at 100 T nm by a median 0.3% of itself and up to 20%, where it's over 0.001%. HSE06's k-mesh is twice as coarse as the others', and neither it nor the phonons' meshes were tested.", "lab_check": "Our Hall coefficients missed their lab check, which was fixed beforehand for equal paths. In 15 nonmagnetic compounds at room temperature, two of them silicides and none an aluminide, the main method's differed from the measured ones by a median 59%, with one sign wrong, and 5 of 14 elements' signs were wrong too. For equal times the compounds' differed by 57%, with no sign wrong. With the phonons' own scattering they differed by 39%, with no sign wrong, in the 14 that gave a value. Most of the measurements are of films or were read off figures, and three doubtful ones were left out. Other studies of three of our worst misses, which we looked for only afterwards, differ from those used by up to tenfold and lie nearer to ours, so these figures may overstate our errors up to twofold.", "series": ["Crystals in Im-3 with 4 Ru, 12 Sb and 1 X in the primitive cell: Hall coefficients"], "with_the_phonons'_scattering": "Its phonons weren't calculated, so its stability is unchecked too.", "Hall_coefficient_at_295_K_for_assumed_scattering_1e-10_m3_C": {"r²SCAN": {"equal_mean_free_paths": 15.7, "equal_relaxation_times": 22.7}, "PBEsol": {"equal_mean_free_paths": 16.1, "equal_relaxation_times": 23.4}, "LAK": {"equal_mean_free_paths": 16.1, "equal_relaxation_times": 22.1}, "HSE06": {"equal_mean_free_paths": 12.2, "equal_relaxation_times": 22.9}, "r²SCAN with spin–orbit coupling": {"equal_mean_free_paths": 13.9, "equal_relaxation_times": 20.5}}, "its_mean_for_equal_paths": {"sign": "All 5 methods with a value have it positive, though they share that assumption.", "range_across_methods_1e-10_m3_C": 3.9, "as_percent_of_their_mean_size": 26.0}, "from_that_mean": {"r²SCAN": {"sign": "as of holes", "Hall_density_1e22_per_cm3": 0.398, "Hall_density_per_atom": 0.0954, "Hall_mobility_for_each_nm_of_path_cm2_V_s": 4.16}, "PBEsol": {"sign": "as of holes", "Hall_density_1e22_per_cm3": 0.387, "Hall_density_per_atom": 0.0927, "Hall_mobility_for_each_nm_of_path_cm2_V_s": 4.32}, "LAK": {"sign": "as of holes", "Hall_density_1e22_per_cm3": 0.388, "Hall_density_per_atom": 0.093, "Hall_mobility_for_each_nm_of_path_cm2_V_s": 4.23}, "HSE06": {"sign": "as of holes", "Hall_density_1e22_per_cm3": 0.512, "Hall_density_per_atom": 0.123, "Hall_mobility_for_each_nm_of_path_cm2_V_s": 3.0}, "r²SCAN with spin–orbit coupling": {"sign": "as of holes", "Hall_density_1e22_per_cm3": 0.448, "Hall_density_per_atom": 0.107, "Hall_mobility_for_each_nm_of_path_cm2_V_s": 3.59}}, "by_band_in_r²SCAN_for_equal_paths": {"about": "The bands near the Fermi level, upwards in energy, but for those with next to no part. Two that a screw axis sticks together on a face of the zone count as one.", "bands": [{"percent_of_the_conductivity": 0.0, "part_of_the_mean_Hall_coefficient_1e-10_m3_C": 0.01}, {"percent_of_the_conductivity": 0.0, "part_of_the_mean_Hall_coefficient_1e-10_m3_C": 0.033}, {"percent_of_the_conductivity": 12.6, "part_of_the_mean_Hall_coefficient_1e-10_m3_C": 3.8}, {"percent_of_the_conductivity": 87.4, "part_of_the_mean_Hall_coefficient_1e-10_m3_C": 11.8}]}, "magnetoresistance": {"about": "The rise of the resistivity in a field, in % and to no finer than 0.001, for equal paths. It depends only on the field times the path. A mean is over fields and currents along x, y and z. These values have no lab check.", "transverse_mean": {"r²SCAN": {"100 T nm": 2.0, "1000 T nm": 62.0}, "PBEsol": {"100 T nm": 2.1, "1000 T nm": 63.0}, "LAK": {"100 T nm": 2.0, "1000 T nm": 61.0}, "HSE06": {"100 T nm": 2.1, "1000 T nm": 74.0}, "r²SCAN with spin–orbit coupling": {"100 T nm": 2.1, "1000 T nm": 66.0}}, "longitudinal_mean": {"r²SCAN": {"100 T nm": 1.3, "1000 T nm": 28.0}, "PBEsol": {"100 T nm": 1.3, "1000 T nm": 27.0}, "LAK": {"100 T nm": 1.2, "1000 T nm": 27.0}, "HSE06": {"100 T nm": 1.3, "1000 T nm": 29.0}, "r²SCAN with spin–orbit coupling": {"100 T nm": 1.4, "1000 T nm": 27.0}}}, "Fermi_surface": {"r²SCAN": {"rho_lambda_1e-16_ohm_m2": 37.7, "mean_speed_1e5_m_s": 2.69, "ballistic_conductance_1e15_S_m2": {"(001)": 0.196, "(110)": 0.198, "(111)": 0.202}}, "PBEsol": {"rho_lambda_1e-16_ohm_m2": 37.3, "mean_speed_1e5_m_s": 2.65, "ballistic_conductance_1e15_S_m2": {"(001)": 0.197, "(110)": 0.201, "(111)": 0.204}}, "LAK": {"rho_lambda_1e-16_ohm_m2": 38.0, "mean_speed_1e5_m_s": 2.7, "ballistic_conductance_1e15_S_m2": {"(001)": 0.194, "(110)": 0.196, "(111)": 0.2}}, "HSE06": {"rho_lambda_1e-16_ohm_m2": 40.6, "mean_speed_1e5_m_s": 2.99, "ballistic_conductance_1e15_S_m2": {"(001)": 0.178, "(110)": 0.185, "(111)": 0.189}}, "r²SCAN with spin–orbit coupling": {"rho_lambda_1e-16_ohm_m2": 38.8, "mean_speed_1e5_m_s": 2.46, "ballistic_conductance_1e15_S_m2": {"(001)": 0.189, "(110)": 0.194, "(111)": 0.195}}}, "at_0_K": {"Hall_coefficient_1e-10_m3_C": {"r²SCAN": {"equal_mean_free_paths": 11.9, "equal_relaxation_times": 21.4}, "HSE06": {"equal_mean_free_paths": 9.72, "equal_relaxation_times": 22.0}}, "largest_change_of_a_component_with_finer_meshes_and_sheets_in_r²SCAN": {"equal_mean_free_paths": {"1e-10_m3_C": 0.003, "percent_of_the_largest_component": 0.0}, "equal_relaxation_times": {"1e-10_m3_C": 0.023, "percent_of_the_largest_component": 0.1}}}, "copper_calculated_likewise": {"Hall_coefficient_at_295_K_1e-10_m3_C": {"with_the_phonons'_scattering": {"r²SCAN": -0.399, "PBEsol": -0.389, "RPBE": -0.477}, "equal_mean_free_paths": {"r²SCAN": -0.357, "PBEsol": -0.358, "LAK": -0.35, "HSE06": -0.375}, "equal_relaxation_times": {"r²SCAN": -0.452, "PBEsol": -0.453, "LAK": -0.444, "HSE06": -0.472}}, "transverse_magnetoresistance_at_100_T_nm_percent": {"r²SCAN": 0.027, "PBEsol": 0.027, "LAK": 0.027, "HSE06": 0.028}}, "structure_in_r²SCAN": {"conventional_cell": {"lengths_A": [9.3372, 9.3372, 9.3372], "angles_deg": [90.0, 90.0, 90.0]}, "primitive_vectors_A": [[-4.6686, 4.6686, 4.6686], [4.6686, -4.6686, 4.6686], [4.6686, 4.6686, -4.6686]], "fractional_sites": [["La", 0.0, 0.0, 0.0], ["Ru", 0.5, 0.5, 0.5], ["Ru", 0.0, 0.0, 0.5], ["Ru", 0.0, 0.5, 0.0], ["Ru", 0.5, 0.0, 0.0], ["Sb", 0.4993, 0.3412, 0.1582], ["Sb", 0.183, 0.3412, 0.8418], ["Sb", 0.817, 0.6588, 0.1582], ["Sb", 0.5007, 0.6588, 0.8418], ["Sb", 0.1582, 0.4993, 0.3412], ["Sb", 0.8418, 0.183, 0.3412], ["Sb", 0.1582, 0.817, 0.6588], ["Sb", 0.8418, 0.5007, 0.6588], ["Sb", 0.3412, 0.1582, 0.4993], ["Sb", 0.3412, 0.8418, 0.183], ["Sb", 0.6588, 0.1582, 0.817], ["Sb", 0.6588, 0.8418, 0.5007]]}, "run_times": ["r²SCAN relaxation of the crystal, with a search for lower electronic states, in our DFT code (17 atoms): 127 s on 32 vCPUs (Intel Xeon).", "r²SCAN Fermi sheets at 295 K, with their orbits in a magnetic field, in our DFT code (17 atoms): 178 s on 16 vCPUs (AMD EPYC).", "r²SCAN Fermi sheets at 0 K, with their orbits in a magnetic field, in our DFT code, 2 runs (17 atoms): 28 to 37 s each on 16 vCPUs (AMD EPYC, Intel Xeon).", "PBEsol Fermi sheets at 295 K, with their orbits in a magnetic field, in our DFT code (17 atoms): 168 s on 16 vCPUs (AMD EPYC).", "LAK Fermi sheets at 295 K, with their orbits in a magnetic field, in our DFT code (17 atoms): 382 s on 16 vCPUs (Intel Xeon).", "HSE06 Fermi sheets at 295 K, with their orbits in a magnetic field, in our DFT code (17 atoms): 198 s on 16 vCPUs (AMD EPYC).", "HSE06 Fermi sheets at 0 K, with their orbits in a magnetic field, in our DFT code (17 atoms): 106 s on 16 vCPUs (Intel Xeon).", "r²SCAN with spin–orbit coupling Fermi sheets at 295 K, with their orbits in a magnetic field, in our DFT code (17 atoms): 170 s on 16 vCPUs (AMD EPYC)."]}